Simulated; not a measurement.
{"formula": "Sr4Al6O12(SO4)", "space_group": "I-43m", "property": "surface energy and band edges", "of": {"face": "(1 0 0)", "terminations": ["4 O, with 2 Sr at 0.75 Å beneath it as cut", "2 O, with 2 O at 0.76 Å and Al4S at 0.85 Å beneath it as cut"]}, "method": {"name": "r²SCAN on a slab", "program": "dft"}, "notes": ["The cut breaks 6.7 Sr–O (2.42 to 2.73 Å) and 4.4 Al–O (1.74 Å) bonds per nm², for the two new faces together.", "The slab's two sides differ, so its energy and stress are their means, and any pair of numbers is in the order of the terminations.", "The slab is bare and stoichiometric. A learned potential (PET-OMat) chose its cut.", "The remaining notes are on the crystal's structure and ground state.", "The gap in r²SCAN is typically 20 to 30% too narrow, by our tests."], "caution": "Some of these results are doubtful; see the notes after them.", "values": {"mean_surface_energy_J_per_m2": null, "ionisation_energy_eV": null, "electron_affinity_eV": null}, "structure": {"cell": {"a": 9.494}, "sites": [["Sr", "8c", 0.2374, 0.2374, 0.2374], ["Al", "12d", 0.25, 0.5, 0], ["S", "2a", 0, 0, 0], ["O", "8c", 0.0899, 0.0899, 0.0899], ["O", "24g", 0.1588, 0.1588, 0.4902]], "relaxed_in": "r²SCAN", "starting_structure": "a calculated one from the Open Quantum Materials Database", "slab": {"atoms": 135, "thickness_A": 23.7, "surface_cell": {"a": 9.49, "b": 9.49, "gamma": 90.0}}}, "ground_state": {"method": "r²SCAN", "program": "dft", "energy_above_hull_meV_per_atom": 9, "magnetic_order": "none"}, "notes_on_the_results": {"notes": ["As cut, the slab has an electric field inside, from a polar cut or from charge that passes between its sides, and it wasn't relaxed. Another termination of this face needn't have one. Such a field tilts a slab's levels, and makes its energy depend on its thickness. So its figures are unreliable, and none is given as a value.", "The remaining notes are on the crystal's structure and ground state.", "The crystal lies 9 meV per atom above another structure of this formula, in space group Aem2."], "on_the_method": {"known_error": "None applies, since it gives no value."}}, "run_times": {"this_property": ["The learned potential PET-OMat, first guess at the structure, which DFT may not use (27 atoms): 10 s on 4 vCPUs (AMD EPYC).", "The learned potential PET-OMat, screening and relaxations of candidate slabs, 8 runs: from 8 s (at most 128 atoms) to 8.4 min (at most 128 atoms, 5 faces) on 16 vCPUs, summing to 42 min.", "r²SCAN single point, 24 runs: from 6 s (27 atoms, 36 k-points) to 18 min (135 atoms, 35 k-points, cell with vacuum) on 16 vCPUs, summing to 76 min.", "r²SCAN single point, 4 runs (27 atoms): from 33 s (54 k-points) to 90 s (48 k-points) on 4 vCPUs (Intel Xeon), summing to 4.0 min.", "r²SCAN relaxation in a fixed cell, 2 runs (4 k-points, cell with vacuum): 49 s (81 atoms, 10 steps) and 3.3 min (135 atoms, 9 steps) on 16 vCPUs.", "r²SCAN single point with band energies (135 atoms, 6 k-points, bands at 17 k-points, cell with vacuum): 1.9 min on 16 vCPUs (AMD EPYC).", "r²SCAN single point with band energies (27 atoms, 3×3×3 k-mesh, bands at 1 k-point): 22 s on 4 vCPUs (Intel Xeon).", "HSE06 single point (27 atoms, 3×3×3 k-mesh): 10 s on 16 vCPUs (AMD EPYC).", "Together these used 33 vCPU-hours.", "These runs were for 7 cuts of its faces together."]}}